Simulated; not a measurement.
{"formula": "Ca6Ir2Ag", "space_group": "Immm", "property": "Mössbauer parameters", "of": {"nucleus": "193Ir"}, "method": {"name": "r²SCAN", "program": "dft", "known_error": "These runs use's own PAW data, which differ from the ground state's."}, "notes": ["Spin–orbit coupling is left out, which can move the gradients at and beside Ir. In our tests it moved some heavy elements' by next to nothing, and Bi's in Bi₂Se₃ by over half."], "structure": {"cell": {"a": 9.592, "b": 9.629, "c": 10.792}, "sites": [["Ca", "8l", 0, 0.1724, 0.1585], ["Ca", "8m", 0.297, 0, 0.2466], ["Ca", "8n", 0.3217, 0.2841, 0], ["Ir", "4e", 0.1981, 0, 0], ["Ir", "4i", 0, 0, 0.3803], ["Ag", "2b", 0, 0.5, 0.5], ["Ag", "2d", 0.5, 0, 0.5]], "relaxed_in": "r²SCAN", "starting_structure": "a calculated one from the Alexandria database"}, "values": {"sites": {"Ir1": {"isomer_shift_mm_per_s": 2.0, "quadrupole_splitting_mm_per_s": -3.14, "Vzz_1e21_V_per_m2": -19.8, "asymmetry": 0.4, "Vzz_axis": "along a (towards a neighbouring Ag)"}, "Ir2": {"isomer_shift_mm_per_s": 2.07, "quadrupole_splitting_mm_per_s": -1.51, "Vzz_1e21_V_per_m2": -9.46, "asymmetry": 0.44, "Vzz_axis": "along c (towards a neighbouring Ir)"}}, "mean_isomer_shift_mm_per_s": 2.03}, "ground_state": {"method": "r²SCAN", "program": "dft", "energy_above_hull_meV_per_atom": 24, "magnetic_order": "none"}, "notes_on_the_results": {"notes": ["The parameters are for atoms at rest. Velocities are for the γ ray of 73 keV. The splitting has the sign of eQVzz, for the ground level's tabulated quadrupole moment Q of +751 mb (Stone, IAEA, INDC(NDS)-0833, 2021). A site's number counts its element's sites in the structure's order.", "By Löwdin's projections in the DFT code, Ir1's d orbitals hold 8.40 electrons, and dxy + dx²−y² − (dxz + dyz)/2 − dz² is +0.09, with z along the axis of Vzz; Ir2's d orbitals hold 8.34 electrons, and dxy + dx²−y² − (dxz + dyz)/2 − dz² is +0.12, with z along the axis of Vzz. These counts move charge from anions to cations, so they compare only between sites with like neighbours, and to about 0.03 electron. A positive imbalance makes Vzz more positive, but uneven p orbitals, which aren't counted, often outweigh it.", "The isomer shift is against Ir metal, from the density at the nucleus by a straight line that is fitted to the measured shifts of 7 sites. So few sites make the known error itself unsure, and five of them are complex ions, which we calculated in salts of our own choice."]}, "run_times": {"this_property": ["r²SCAN single point with electric field gradients (18 atoms, 384 k-points): 2.7 min on 4 vCPUs (Intel Xeon).", "r²SCAN single point with electric field gradients on a coarser k-mesh as a check (18 atoms, 192 k-points): 4.0 min on 4 vCPUs (Intel Xeon).", "r²SCAN single point (18 atoms, 192 k-points): 26 s on 16 vCPUs (Intel Xeon).", "Together these used 34 vCPU-minutes."]}}